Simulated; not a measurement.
{"step": "SiCl3I* → SiCl3* + I*", "face": "HfSi(210)", "about": "Part of a network of reactions for the thermal atomic layer deposition of HfSi on itself. The slab was cut from the crystal at rev-vdW-DF2's lattice (a = 6.878, b = 3.778, c = 5.234 Å), and is 6.0 Å thick, with its lowest 42% of atoms held and Si outermost. In rev-vdW-DF2 it had the lowest surface energy of 39 endings of 9 low-index faces that aren't polar, each in its smallest cell, at chemical potentials midway between those of the film's equilibria with its two neighbouring solids. In rev-vdW-DF2's tests of this slab with Cl, CO and an adatom, a finer k-mesh than the energies' moved an energy of adsorption by up to 0.004 eV (0.2%), a wider cell (where the site was the same) by 0.009 eV (0.5%), and more held layers by 0.07 eV (4.1%), where the percentages are of those energies' mean size.", "method": "Plane-wave PAW DFT in our DFT code. rev-vdW-DF2 made the structures and vibrations, from starts that learned potentials proposed, and r²SCAN+rVV10, optB88-vdW and RPBE are single points on those structures. optB88-vdW is close kin to rev-vdW-DF2, so their agreement shows little, and RPBE has no dispersion, so it binds large fragments too weakly. A star marks what is adsorbed. Each fragment is alone in its cell on a clean face, where a film that grows is crowded and rough. Energies are electronic, with no zero-point energy unless they say so. The slab is Hf24Si24, with its lowest 20 atoms held, in a cell of 1.07 nm² by 22.5 Å, with a dipole correction. Its k-mesh is 2×2 shifted for structures and 3×3 for energies, which are extrapolated from a Gaussian smearing of 0.2 eV. Each energy had a search for lower electronic states. rev-vdW-DF2's also tested for a magnet, and the other methods have spin only where it found one. Wavenumbers are with the slab held still, so by the reduced mass the stretch of a bond to one of its atoms is too low, by up to about half where that atom is much the lighter. Reactants and products are each at their lowest found, and apart, from runs that aren't among those timed here. For a metal complex that any cycle doses, a whole silane, H2, O2, O3 and N2O, that is only among the forms in which it lands from the gas. Free molecules and solids were relaxed in rev-vdW-DF2 too, in cells and meshes of their own, and each method has one cutoff for them and the slab. Atoms count as bonded within 1.22 times the sum of their covalent radii plus 0.1 Å, and hollows of different stacking aren't told apart.", "search": "The learned potential PET-MAD began 18 scans and 40 guesses with the bonds half made, and refined the lowest, which it also tried at 24 other places. Another learned potential climbed from 32 copies of the lowest tops. DFT tried 1 of the lowest paths, and a lower one may exist. Moves between sites and conformers are taken to be faster than the step. One calculator jumped between all these structures, which is the likely cause of any warning on its trajectory's energy.", "known_errors": ["Against 15 barriers of small molecules on Ru, Rh, Ir and NiAl, derived from measurements (three are those of functionals that match molecular beams, one of them RPBE), the mean absolute error was 0.41 eV (46% of the mean size) in rev-vdW-DF2, 0.50 (55%) in r²SCAN+rVV10, 0.35 (39%) in optB88-vdW and 0.16 (18%) in RPBE. On average rev-vdW-DF2 put the 7 from the gas 0.56 eV (77%) too low, the 5 splittings on the surface 0.29 eV (31%) too low and the 3 recombinations 0.28 eV (22%) too high. In rev-vdW-DF2, 29 differences between them of over 0.2 eV (0.87 on average) were 58% off, and 86% had the right sign. So rev-vdW-DF2 missed our pass mark (0.2 eV and 25%, with differences under 50% off and 85% right in sign). RPBE met it. Trends between faces are barely tested. No measured case had a halogen, a precursor or a large ligand, or was on Mo or a silicide.", "A random 162 steps were searched again on PET-MAD alone, about three times as hard and from another seed. In rev-vdW-DF2 its top was over 0.1 eV lower (about 14% of a typical barrier) in 24, and that much higher in 11. Only 10 of the lower ones were converged saddles that lead to the products, and those were at most 0.5 eV lower.", "As a test of the program alone, VASP made r²SCAN+rVV10 single points on the same structures for 1099 steps of smaller fragments without spin. Its barriers differed from our DFT code's by a mean 0.004 eV (0.6% of their mean size), and by at most 0.03."], "outcome": "The top is a saddle that was converged on DFT's forces, with a negative curvature along its mode. DFT relaxations from its two sides gave the structures before and after it. Those could stop at 0.05 eV/Å, so either may be a shelf and no true minimum.", "top_above_the_reactants_eV": {"rev-vdW-DF2": 0.14, "r²SCAN+rVV10": 0.05, "optB88-vdW": 0.15, "RPBE": 0.14, "range": "0.10 eV, 83% of their mean size (0.10 eV without RPBE)"}, "top_above_the_free_molecule_eV": {"rev-vdW-DF2": -2.02, "r²SCAN+rVV10": -2.03, "optB88-vdW": -2.1, "RPBE": -0.64, "range": "1.46 eV, 86% of their mean size (0.08 eV without RPBE)", "signs": "agree"}, "rates": {"about": "By transition-state theory, at kT/h over the highest in free energy of the top and the two sides, with no tunnelling, diffusion or count of equivalent paths. Where two fragments meet, a constant is per site, and is to be multiplied by both coverages. The adsorbate's atoms vibrate harmonically on a rigid slab, with imaginary modes and those under 50 cm⁻¹ raised to that, which understates the entropy of what is loosely bound.", "°C": [200, 300, 400], "forward": {"rev-vdW-DF2_zero_point_change_to_the_top_eV": 0.01, "rev-vdW-DF2_prefactor_over_the_top_at_300_°C_per_s": "1.5e+12", "log10_rate_constant_per_s": {"rev-vdW-DF2": [10.6, 10.8, 11.0], "r²SCAN+rVV10": [11.5, 11.6, 11.7], "optB88-vdW": [10.5, 10.8, 11.0], "RPBE": [10.6, 10.9, 11.1], "range": [1.0, 0.8, 0.7], "range_without_RPBE": [1.0, 0.8, 0.7]}}, "backward": {"rev-vdW-DF2_zero_point_change_to_the_top_eV": 0.01, "rev-vdW-DF2_prefactor_over_the_top_at_300_°C_per_s": "1.3e+12", "log10_rate_constant_per_s": {"rev-vdW-DF2": [0.6, 2.6, 4.0], "r²SCAN+rVV10": [1.1, 3.0, 4.4], "optB88-vdW": [0.4, 2.4, 3.8], "RPBE": [-0.2, 2.0, 3.5], "range": [1.3, 1.0, 0.9], "range_without_RPBE": [0.7, 0.6, 0.6]}}, "from_the_gas": {"about": "Of an ideal gas that is trapped at every collision, and then either leaves or takes this step, on 15 sites a nm².", "collisions_per_site_and_s_at_10_Pa": [5000.0, 4500.0, 4200.0], "log10_chance_per_collision": {"rev-vdW-DF2": [0.0, 0.0, 0.0], "r²SCAN+rVV10": [0.0, 0.0, 0.0], "optB88-vdW": [0.0, 0.0, 0.0], "RPBE": [0.0, -0.1, -0.4], "range": [0.0, 0.1, 0.4], "range_without_RPBE": [0.0, 0.0, 0.0]}}}, "in_rev-vdW-DF2": {"apart": {"SiCl3I*": "Si to 1 Si; Cl to 1 Hf (×2); I to 1 Hf", "SiCl3*": "Si to 1 Hf; Cl to 1 Hf (×2)", "I*": "I to 1 Hf"}, "along_the_path": {"before": {"eV_against_the_top_on_the_structures_mesh": -0.12, "parting_Si2–I5_Å": 2.75, "bonded": "Cl to 1 Hf (×2); Si to 1 Si; I to 1 Hf"}, "top": {"eV_against_the_top_on_the_structures_mesh": 0.0, "parting_Si2–I5_Å": 3.56, "bonded": "Cl to 1 Hf (×2); Si to 1 Hf and 1 Si; I to 1 Hf"}, "after": {"eV_against_the_top_on_the_structures_mesh": 0.0, "parting_Si2–I5_Å": 3.89, "bonded": "Cl to 1 Hf (×2); Si to 1 Hf and 1 Si; I to 1 Hf"}}, "at_the_top": {"bonds_to_the_slab_Å": {"Cl1–Hf(s)": [2.93], "Si2–Si(s)": [2.32], "Si2–Hf(s)": [3.36], "Cl3–Hf(s)": [2.62], "I5–Hf(s)": [2.79]}, "own_bonds_Å": {"Cl1–Si2": 2.13, "Si2–Cl3": 2.2, "Si2–Cl4": 2.07}, "bader_charge_e": -1.06, "bader_charges_e": {"Cl1": -0.75, "Si2": 1.61, "Cl3": -0.72, "Cl4": -0.71, "I5": -0.5}, "work_function_eV": {"clean": 4.4, "with_it": 4.84}, "d_band_centre_of_the_bonded_atoms_when_clean_eV": 1.4, "largest_move_of_a_slab_atom_Å": 0.2, "wavenumbers_cm-1": "20i 32 44 61 73 95 117 123 143 153 199 231 362 432 519", "structure_Å": "Cl1 0.00 0.00 2.12; Si2 -0.77 1.99 2.18; Cl3 -2.92 1.54 2.25; Cl4 -0.57 2.84 4.06; I5 2.75 2.40 2.49; Hf(s) 0.15 0.14 -0.80; Hf(s) -2.92 1.56 -0.37; Si(s) -0.49 2.73 0.00; Hf(s) 2.34 2.73 -0.26"}}, "doubts": ["Some of these results are doubtful; see the notes after them."], "notes_on_the_results": {"doubts": ["On PET-MAD the molecule broke as it landed in 17 of 112 tries, so it probably also has a faster way to split than this one."]}, "run_times": ["a search for a fragment's poses with the learned potential PET-MAD (53 atoms): 448 s on 16 vCPUs (AMD EPYC).", "a search for a step's saddles with the learned potential PET-MAD (53 atoms): 415 s on 16 vCPUs (AMD EPYC).", "rev-vdW-DF2 search for a saddle and its ends in our DFT code, with the learned potential PET-MAD choosing the steps, 2 runs (53 atoms): 388 to 587 s each on 16 vCPUs (Intel Xeon).", "rev-vdW-DF2 relaxation of a slab in our DFT code (48 atoms): 69 s on 16 vCPUs (Intel Xeon).", "rev-vdW-DF2 single point on a slab in our DFT code, with a search for lower electronic states, 3 runs (48 to 53 atoms): 25 to 937 s each on 16 vCPUs (Intel Xeon).", "r²SCAN+rVV10 single point on a slab in our DFT code, with a search for lower electronic states, 2 runs (48 to 53 atoms): 90 to 111 s each on 16 vCPUs (AMD EPYC).", "optB88-vdW single point on a slab in our DFT code, with a search for lower electronic states, 2 runs (48 to 53 atoms): 33 to 50 s each on 16 vCPUs (AMD EPYC).", "RPBE single point on a slab in our DFT code, with a search for lower electronic states, 2 runs (48 to 53 atoms): 24 to 28 s each on 16 vCPUs (AMD EPYC).", "searches for saddles and their ends with a learned potential, and not DFT (53 atoms): 15 s on one shared H100.", "rev-vdW-DF2 force constants of an adsorbate by finite differences in our DFT code (53 atoms): 522 s on 16 vCPUs (AMD EPYC)."]}